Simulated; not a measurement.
{"formula": "CaMg2Cu3", "space_group": "P6_3/mmc", "property": "optical response and colour of a metal", "method": {"name": "r²SCAN", "program": "dft", "known_error": "In our tests on 21 metals, its reflectance near 633 nm missed the measured one by 4 percentage points in the median, but by 19 to 28 in copper, TiN and AuAl₂, and in an earlier test by 38 in VN."}, "notes": ["The spectrum is that of independent particles, without local fields or spin–orbit coupling. The free electrons' damping isn't calculated, but taken as 0.1 eV. The transitions between bands are smeared by 0.1 eV, and their lifetimes, which would smooth peaks and dips, are left out.", "A reflectance is a flat surface's at normal incidence, and the colour is that of its mirror reflection in daylight. They and ε are means over polarisations. The film is free-standing and has that mean ε, and the sunlight is AM1.5G. The sphere is far smaller than the wavelength, and a value for a range is a mean over photon energy.", "r²SCAN puts the filled d bands of Cu too high, so any transitions from them begin too low, in a true metal by some tenths of an eV.", "The lowest plasmon is taken as the first energy at which ε₁ rises through zero with an ε₂ under 2, or under 5 if that zero is sharp. The strongest peak of energy loss can lie far higher. Over 8 eV ε₁ often grazes zero, so the plasmon can be many eV wide, and another zero could have counted. Its energy hasn't been tested against measurement."], "values": {"unscreened_plasma_energy_of_free_electrons_eV": 5.43, "least_unscreened_plasma_energy_over_polarisations_eV": 5.2, "polarisation_of_plasmon_and_onset": "none, as they are those of the mean ε", "lowest_plasmon_eV": 11.54, "interband_onset_eV": null, "reflectance_percent": {"450 nm": 63, "550 nm": 69, "633 nm": 80, "650 nm": 80}, "permittivity_at_633_nm": {"ε1": -16, "ε2": 8.7}, "interband_ε2": {"0.5 eV": 135, "0.75 eV": 71, "1 eV": 37, "1.25 eV": 16, "1.5 eV": 13, "2 eV": 7.5, "3 eV": 6.0, "5 eV": 3.3}, "plasmonic_quality_−ε1/ε2_at_633_nm": 1.8, "colour_CIELAB": {"L*": 87, "a*": 7, "b*": 7, "C*": 10}, "sunlight_absorbed_by_an_opaque_piece_percent": 22, "daylight_through_a_10_nm_film_percent": 41, "width_of_hyperbolic_range_eV": 0.0, "absorption_of_a_small_sphere_in_water_um2_per_um3": {"400 to 700 nm": 24, "700 to 1350 nm": 2.8}, "mean_interband_ε2_from_800_to_2500_nm": 47}, "structure": {"cell": {"a": 4.525, "c": 12.158}, "sites": [["Ca", "2b", 0, 0, 0.25], ["Mg", "4f", "1/3", "2/3", 0.0719], ["Cu", "2a", 0, 0, 0], ["Cu", "4f", "1/3", "2/3", 0.642]], "relaxed_in": "r²SCAN", "starting_structure": "a calculated one from the Alexandria database"}, "ground_state": {"method": "r²SCAN", "program": "dft", "energy_above_hull_meV_per_atom": 101, "magnetic_order": "none"}, "notes_on_the_results": {"notes": ["The free electrons' plasma energy is 5.43 eV (5.5 across c and 5.2 along c). With the transitions between bands, the lowest plasmon lies at 11.54 eV, where the mean ε₁ rises through zero and ε₂, with the free electrons' part, is 0.59.", "Up to 8 eV, the mean ε₂ of the transitions between bands has a local peak of 8.4 at 2.5 eV. It is already over 1 at 0.3 eV, the lowest energy that is looked at, so no onset is given. A clear window, in which it stays under 1 just above the plasmon, is looked for only where the plasmon lies under 5 eV.", "At 633 nm, depending on the polarisation, it reflects 79% across c and 83% along c, a contrast of 4 points.", "The absorption of a small sphere of it in water has no strong, clear peak between 0.5 and 5 eV, but rises to 135 μm² per μm³ by 5 eV. The sphere's plasmon needs ε₁ near −3.5 and a small ε₂."]}, "run_times": {"this_property": ["r²SCAN single point with independent-particle optics (12 atoms, 400 k-points, 164 bands, k·p interpolation between the k-points): 5.3 min on 4 vCPUs (Intel Xeon)."]}}